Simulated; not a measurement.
{"formula": "Ba2Ag12Sb7", "space_group": "P-3", "property": "electric field gradients and quadrupole couplings", "method": {"name": "r²SCAN", "program": "dft", "known_error": "In our tests on 74 crystals, 83 quadrupole couplings of various elements lay typically 10% from the measured ones, and within 25% four times in five, though small ones can be far off."}, "notes": ["The gradients are for atoms at rest. Vzz is the tensor's principal value of largest size. A coupling is the size of eQVzz/h, for the isotope's tabulated quadrupole moment Q (Stone, IAEA, INDC(NDS)-0833, 2021). A site's number counts its element's sites in the structure's order.", "Spin–orbit coupling is left out, which can move the gradients at and beside Sb. In our tests it moved some heavy elements' by next to nothing, and Bi's in Bi₂Se₃ by over half."], "caution": "Some of these results are doubtful; see the notes after them.", "structure": {"cell": {"a": 10.971, "c": 4.812}, "sites": [["Ba", "2d", "1/3", "2/3", 0.2638], ["Ag", "6g", 0.0541, 0.4259, 0.6948], ["Ag", "6g", 0.1221, 0.2514, 0.3269], ["Sb", "1a", 0, 0, 0], ["Sb", "6g", 0.1051, 0.7007, 0.7991]], "relaxed_in": "r²SCAN", "starting_structure": "a calculated one from the Alexandria database"}, "values": {"sites": {"Ba": {"Vzz_1e21_V_per_m2": -2.71, "asymmetry": 0.0, "isotope": "137Ba", "quadrupole_coupling_size_MHz": 15.5, "highest_NQR_line_MHz": 7.74}, "Ag1": {"Vzz_1e21_V_per_m2": 2.45, "asymmetry": 0.22}, "Ag2": {"Vzz_1e21_V_per_m2": 4.68, "asymmetry": 0.48}, "Sb1": {"Vzz_1e21_V_per_m2": -7.93, "asymmetry": 0.0, "Vzz_axis": "along c", "isotope": "121Sb", "quadrupole_coupling_size_MHz": 104, "highest_NQR_line_MHz": 31.2}, "Sb2": {"Vzz_1e21_V_per_m2": 7.47, "asymmetry": 0.19, "Vzz_axis": "at right angles to c (towards a neighbouring Ag)", "isotope": "121Sb", "quadrupole_coupling_size_MHz": 98.1, "highest_NQR_line_MHz": 29.2}}}, "ground_state": {"method": "r²SCAN", "program": "dft", "energy_above_hull_meV_per_atom": 60, "magnetic_order": "none"}, "notes_on_the_results": {"notes": ["By Löwdin's projections, Sb1's p orbital along the axis of Vzz holds 1.38 electrons, and the two across it 1.25 each on average; Sb2's p orbital along the axis of Vzz holds 1.26 electrons, and the two across it 1.33 each on average. These counts move charge from anions to cations, so they compare only between sites with like neighbours, and to about 0.03 electron. In our tests an imbalance of under 0.2 electron followed the gradient poorly.", "At Ba, Ag1 and Ag2, a coarser mesh of k-points may change the gradient by up to a quarter, or by 0.04 × 10²¹ V/m² where it is small."]}, "run_times": {"this_property": ["r²SCAN single point with electric field gradients, 2 runs (21 atoms): 45 s (250 k-points) and 65 s (396 k-points) on 16 vCPUs (Intel Xeon).", "r²SCAN single point (21 atoms, 250 k-points): 1.7 min on 16 vCPUs (Intel Xeon).", "Together these used 56 vCPU-minutes."]}}